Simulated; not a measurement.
{"formula": "Ca4Ag2AuIn", "space_group": "R-3m", "property": "relaxed structure and formation energy", "method": {"name": "r²SCAN", "program": "dft", "known_error": "On alloys and other crystals with few anions or none in our tests, it missed measured formation enthalpies by 0.05 eV per atom and volumes by 1.5% on average. Its competing phases and elements may have used any of our builds. Put on one zero, their energies agreed within 0.13 meV per atom in nine of ten, but about one magnetic run in fifty ended in another state."}, "notes": ["A learned potential took the relaxation's first steps, and DFT finished it. No distortion of lower symmetry was looked for, except any that an order of spins or orbitals brings, so the crystal may be unstable against one.", "The values with spin–orbit coupling rest on a further run, with no atom moved. All the others leave it out.", "The hull is built from a list of measured and predicted phases of these elements, in the same method. Most of those were relaxed by a learned potential and then loosely by DFT, which in a few left the potential's cell as it was.", "In our tests the cohesive energies of 22 transition metals missed by 0.4 eV per atom on average, and a compound carries its elements' errors in proportion.", "The states at the Fermi level are averaged over about 0.1 eV.", "A label such as Ca1 counts that element's sites, in the structure's order.", "The formation energy is relative to fcc Ca, fcc Ag, fcc Au and tetragonal In.", "Our list of phases has no other structure of this formula, so none was compared."], "structure": {"cell": {"a": 5.238, "c": 25.595}, "sites": [["Ca", "6c", 0, 0, 0.1199], ["Ca", "6c", 0, 0, 0.3712], ["Ag", "6c", 0, 0, 0.2441], ["Au", "3a", 0, 0, 0], ["In", "3b", 0, 0, 0.5]], "relaxed_in": "r²SCAN", "before_relaxation": {"source": "a calculated one from the Alexandria database", "space_group": "R-3m", "cell": {"a": 5.276, "c": 25.735}, "sites": [["Ca", "6c", 0, 0, 0.1205], ["Ca", "6c", 0, 0, 0.3714], ["Ag", "6c", 0, 0, 0.2446], ["Au", "3a", 0, 0, 0], ["In", "3b", 0, 0, 0.5]]}}, "values": {"formation_energy_eV_per_atom": -0.497, "energy_above_hull_meV_per_atom": 20, "cohesive_energy_eV_per_atom": 2.98, "band_gap_eV": 0.0, "states_at_fermi_level_per_eV_per_atom": 0.42, "unenhanced_sommerfeld_coefficient_mJ_per_K2_per_mol_of_atoms": 1.0, "density_g_per_cm3": 5.63, "volume_Å3_per_atom": 25.34, "magnetic_order": "none", "formation_energy_with_spin_orbit_eV_per_atom": -0.5, "band_gap_with_spin_orbit_eV": 0.0, "states_at_fermi_level_with_spin_orbit_per_eV_per_atom": 0.45, "dimensions_of_bonding": 3, "is_polar": false, "nearest_neighbours_Å": {"Ca–Au": 3.07, "Ca–Ag": 3.12, "Ca–In": 3.25}, "neighbours": {"Ca1": "1 Au at 3.07 Å, 4 Ag (3 at 3.12 and 1 at 3.18 Å), 3 In at 3.25 Å and 3 Ca at 3.68 Å", "Ca2": "3 Au at 3.18 Å, 4 Ag (1 at 3.25 and 3 at 3.30 Å), 1 In at 3.30 Å and 6 Ca (3 at 3.59 and 3 at 3.68 Å)", "Ag": "8 Ca at 3.12 to 3.30 Å and 3 In at 3.61 Å", "Au": "8 Ca (2 at 3.07 and 6 at 3.18 Å) [cube]", "In": "8 Ca (6 at 3.25 and 2 at 3.30 Å) and 6 Ag at 3.61 Å"}, "shortest_distances_of_other_pairs_Å": {"Ag–Au": 3.79}, "lowest_mixture_of_other_formulas": [{"formula": "Ca2Ag2In", "space_group": "C2/c", "share_of_atoms": 0.417, "formation_energy_eV_per_atom": -0.416, "structure_is_by_analogy": true}, {"formula": "Ca5Au2In", "space_group": "I4/mcm", "share_of_atoms": 0.333, "formation_energy_eV_per_atom": -0.666, "structure_is_from": "Alexandria"}, {"formula": "Ca4Ag3Au", "space_group": "Pmm2", "share_of_atoms": 0.167, "formation_energy_eV_per_atom": -0.444, "structure_is_from": "OQMD"}, {"formula": "Ca2AgAu", "space_group": "Pmc2_1", "share_of_atoms": 0.083, "formation_energy_eV_per_atom": -0.586, "structure_is_from": "OQMD"}], "energy_above_that_mixture_meV_per_atom": 20}, "notes_on_the_results": {"notes": ["No lower state came from starting with parallel spins."]}, "run_times": {"relaxation_and_ground_state": ["The learned potential PET-MAD, first guess at the structure, which DFT may not use (8 atoms): 15 s on 4 vCPUs (AMD EPYC).", "r²SCAN single point, 5 runs (8 atoms): from 9 s (196 k-points, light settings) to 16 s (500 k-points) on 4 vCPUs (AMD EPYC), summing to 60 s.", "r²SCAN relaxation (8 atoms, 196 k-points, 4 steps): 16 s on 4 vCPUs (AMD EPYC).", "r²SCAN relaxation (8 atoms, 500 k-points, 4 steps): 11 s on 16 vCPUs (AMD EPYC).", "r²SCAN single point with band energies (8 atoms, 256 k-points, bands at 150 k-points): 13 s on 16 vCPUs (AMD EPYC).", "r²SCAN single point with density of states (8 atoms, 108 k-points, 864-point k-mesh for the density of states): 20 s on 4 vCPUs (AMD EPYC).", "r²SCAN+SOC single point with density of states (8 atoms, 108 k-points, 864-point k-mesh for the density of states): 22 s on 16 vCPUs (AMD EPYC).", "Together these used 20 vCPU-minutes."]}}